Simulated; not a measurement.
{"material": "amorphous SiO₂/largely crystalline HfO₂ with an oxide layer of 75% La and 25% Tc", "family": "dipole layers between amorphous silica and largely crystalline hafnia", "design": {"dopant": "La", "codopant": "Tc", "share": 25}, "added_cations_1e14_per_cm2": {"La": 5.44, "Tc": 1.81}, "method": "Learned potentials made this structure. NEP89 quenched the two films, and PET-MAD relaxed them, and then, with every mass set to 25 u, melted the middle of the stack at 5000 K, held it at 3200 K for 4.5 ps, cooled it to 1400 K in 9 ps and then to 100 K, and relaxed it. r²SCAN at 500 eV (PAW, Γ point, dipole correction) then relaxed it for up to 12 steps, towards 0.12 eV/Å. Atoms tagged 0 stayed where the potentials put them, and those tagged 2 moved as one body. The undoped stacks' and crystalline oxides' values were calculated beforehand in the DFT code, with the same PAW files. A threshold shift is the vacuum step of a blank, which is the same stack with a layer of HfO₂, less this stack's. In trials with Tc alone, no chain of bonds joined the silica to the hafnia in 8 of 11 cells. The shift of such a cell is that of two separate faces with the oxide between them, and not of a bonded gate stack.", "check_against_measurements": "This method missed its check: for six elements, differences between mean shifts were 0.32 V off, where 0.25 was allowed and predicting no change gives 0.44. That supports a large change's direction, and not its size. The other quantities are unchecked. No measured shift was compared for Tc.", "limits": "There is no silicon channel, gate metal or fixed charge, and the layer was put at the interface by hand. The potentials have no explicit long-range electrostatics. PET-MAD's energies favour large dipoles more than r²SCAN's do, so it probably exaggerates differences between layers. The slab's free faces can set its gap. The melt's height is fixed by an assumed volume for each oxide, which the added thickness mostly repeats.", "note": "This is one small glass. Its step scatters from glass to glass by 0.6 to 1.2 V, depending on the layer, so only the mean of many is a prediction. A state's shares are as the DFT code divides it among the atoms, and another division would give other shares.", "zero_of_the_shifts": "The blank only adds HfO₂ to HfO₂, which should shift nothing, yet its vacuum step lies 0.26 ± 0.05 V from that of the stack with no layer, for an unknown cause. So the zero of these shifts is unsure by about that much, and those from the blank were mostly more negative than the measured ones.", "threshold_shift_of_all_cells_V": {"mean": -0.511, "standard_error": 0.071, "cells": 113, "mean_from_the_stack_with_no_layer": -0.247}, "left_out_of_the_mean_because": "the gap was under 0.2 eV", "r2SCAN": {"vacuum_step_hafnia_less_silica_eV": -0.023, "slab_gap_eV": 0.018, "highest_filled_state_shares": {"O": 0.66, "Si": 0.02, "Hf": 0.02, "La": 0.0, "Tc": 0.31}, "lowest_empty_state_shares": {"O": 0.75, "Si": 0.01, "Hf": 0.02, "La": 0.01, "Tc": 0.2}, "threshold_shift_V": -1.818, "largest_force_left_eV_per_angstrom": 0.197, "dopants": {"La": {"effective_coordination_number": 5.06, "oxygen_bond_angstrom": 2.421, "share_of_its_oxygens_on_Si": 0.27, "share_of_its_oxygens_on_Hf": 0.73}, "Tc": {"effective_coordination_number": 3.98, "oxygen_bond_angstrom": 1.766, "share_of_its_oxygens_on_Si": 0.44, "share_of_its_oxygens_on_Hf": 0.22}}, "Si_O_Si_bridges": 43, "oxygens_on_one_Si": 10, "O_O_bonds": 0}, "structure_from_the_learned_potentials": {"cell_angstrom": [10.5, 10.5, 31.0], "elements": "O Si O Si O O Si Si O Si O Si O O O O Si O O O O Si Si O O O Si O O O O O Si O O O O Si O O O O Si O O Si Si Si O O O Si O O Si O O O O O O Si Si O O O O O Si Si Si Si O Hf O O Hf O O O Hf Hf O O O Hf O Hf O Hf O O Hf O O O O Hf O O O O O Hf Hf O O Hf Hf O O Hf Hf O Hf O O Hf O O O O O O O O Hf O Hf O Hf O O O O O O Hf O O O Hf Hf Hf O O O O O O O La O La O O O La La O O O Tc O La La Tc O", "tags": "001110000111110001010111100110010101011101101011111100110110000000000011112222222112121111212222121111112121222222222121111222211122121211112111111111111111111111111111", "positions_angstrom": [[10.264, 2.8, 5.726], [2.263, 7.018, 7.27], [6.458, 4.733, 12.649], [8.122, 1.995, 10.991], [3.579, 7.578, 11.305], [3.798, 2.827, 8.515], [10.419, 5.594, 7.766], [8.931, 3.667, 6.235], [3.517, 6.931, 6.267], [5.265, 5.605, 13.404], [4.389, 1.002, 10.335], [4.005, 2.565, 10.103], [6.433, 5.769, 10.192], [5.614, 9.186, 11.015], [2.628, 7.058, 8.851], [5.298, 7.05, 8.091], [6.586, 6.3, 8.683], [8.936, 1.752, 12.433], [7.691, 7.498, 8.748], [9.204, 6.516, 10.85], [1.378, 5.684, 7.087], [10.04, 0.436, 12.672], [4.746, 8.346, 12.164], [9.28, 1.923, 9.907], [0.349, 0.286, 11.272], [4.754, 1.205, 6.574], [3.985, 2.627, 6.911], [6.989, 0.895, 10.731], [9.304, 9.645, 13.15], [5.816, 10.239, 8.544], [1.142, 0.468, 6.356], [9.541, 1.514, 16.843], [9.658, 3.0, 8.796], [5.661, 7.062, 12.669], [2.437, 2.69, 6.362], [3.88, 4.946, 12.802], [10.167, 6.987, 8.542], [6.409, 4.418, 11.075], [5.224, 3.504, 10.55], [4.514, 9.219, 13.458], [7.506, 3.908, 5.448], [1.25, 8.422, 10.785], [5.699, 0.055, 10.153], [3.308, 9.922, 7.666], [10.147, 4.102, 11.747], [5.055, 7.336, 6.504], [0.385, 9.618, 10.178], [9.072, 7.521, 9.568], [0.852, 6.674, 15.958], [7.715, 3.53, 10.83], [9.354, 9.047, 10.003], [3.11, 3.511, 12.681], [1.452, 8.335, 6.762], [1.031, 9.946, 8.763], [2.272, 7.224, 10.448], [2.83, 3.038, 11.118], [5.306, 8.948, 6.28], [1.413, 5.935, 10.986], [5.425, 5.678, 14.955], [5.923, 6.235, 5.638], [10.247, 4.506, 8.948], [1.723, 9.815, 7.341], [6.281, 4.722, 6.21], [6.855, 5.044, 7.699], [4.933, 3.802, 6.282], [8.547, 2.899, 7.617], [9.44, 5.187, 6.544], [0.447, 2.175, 8.211], [0.943, 2.064, 6.641], [4.836, 10.209, 7.239], [4.252, 2.135, 15.01], [10.459, 5.738, 11.706], [6.307, 7.103, 17.865], [4.242, 7.289, 18.3], [0.507, 6.462, 25.488], [0.502, 8.903, 25.55], [9.256, 2.515, 25.127], [2.253, 6.511, 23.529], [4.002, 6.46, 25.486], [2.254, 1.263, 23.545], [2.253, 7.757, 25.119], [9.678, 10.261, 17.855], [9.307, 5.383, 19.76], [9.253, 9.236, 23.736], [9.786, 8.184, 17.566], [5.756, 2.515, 25.127], [4.09, 10.396, 21.909], [5.619, 1.217, 21.455], [4.278, 2.763, 18.284], [2.32, 6.529, 21.396], [5.75, 6.515, 23.529], [7.516, 7.975, 15.173], [0.506, 5.098, 24.011], [2.254, 3.981, 23.73], [7.504, 8.903, 25.552], [0.504, 3.66, 25.546], [7.444, 10.445, 21.985], [9.254, 7.759, 25.12], [7.35, 2.449, 21.374], [7.599, 9.548, 17.372], [1.157, 8.078, 21.063], [8.351, 5.308, 16.495], [5.915, 0.539, 19.648], [7.792, 4.035, 20.266], [4.004, 10.35, 24.028], [7.005, 7.868, 20.516], [9.256, 6.511, 23.533], [8.074, 7.262, 16.904], [7.505, 10.351, 24.03], [5.755, 3.986, 23.732], [7.505, 1.218, 25.504], [2.254, 2.513, 25.128], [0.504, 10.35, 24.028], [9.258, 3.981, 23.728], [7.507, 5.097, 24.009], [0.507, 1.216, 25.504], [4.002, 8.902, 25.548], [9.004, 1.043, 21.34], [4.005, 1.216, 25.503], [0.369, 3.833, 17.913], [4.032, 5.424, 21.922], [8.776, 10.36, 19.638], [0.62, 5.358, 21.815], [5.755, 9.24, 23.74], [7.508, 3.66, 25.542], [5.754, 1.267, 23.545], [5.753, 7.758, 25.119], [3.336, 7.874, 16.145], [6.64, 9.376, 19.092], [2.249, 5.33, 19.828], [4.004, 5.097, 24.011], [2.253, 9.236, 23.737], [7.549, 5.442, 21.873], [9.255, 1.262, 23.547], [4.058, 5.392, 17.986], [7.502, 6.463, 25.482], [0.252, 0.136, 21.876], [3.861, 3.913, 19.79], [1.051, 9.486, 16.068], [4.152, 7.418, 20.302], [4.003, 3.658, 25.544], [0.563, 4.148, 19.944], [9.154, 3.486, 17.076], [5.789, 6.414, 21.32], [2.046, 2.756, 19.784], [9.565, 3.588, 14.729], [9.671, 2.822, 20.546], [1.616, 3.73, 13.342], [5.886, 4.891, 19.979], [3.763, 0.704, 15.643], [0.545, 1.357, 13.602], [9.353, 7.215, 21.21], [5.819, 2.326, 15.342], [5.631, 4.209, 16.808], [4.875, 9.231, 17.994], [10.174, 6.327, 13.15], [2.038, 7.846, 18.341], [5.339, 9.56, 15.679], [2.248, 2.034, 17.435], [3.932, 2.32, 13.386], [3.373, 3.27, 15.766], [7.686, 3.362, 18.346], [1.644, 7.99, 16.632], [1.008, 0.188, 18.584], [2.106, 10.266, 20.671], [8.282, 7.603, 13.173], [10.362, 3.118, 13.353], [4.442, 2.726, 21.221]]}, "structure_after_r2SCAN": {"cell_angstrom": [10.5, 10.5, 31.0], "elements": "O Si O Si O O Si Si O Si O Si O O O O Si O O O O Si Si O O O Si O O O O O Si O O O O Si O O O O Si O O Si Si Si O O O Si O O Si O O O O O O Si Si O O O O O Si Si Si Si O Hf O O Hf O O O Hf Hf O O O Hf O Hf O Hf O O Hf O O O O Hf O O O O O Hf Hf O O Hf Hf O O Hf Hf O Hf O O Hf O O O O O O O O Hf O Hf O Hf O O O O O O Hf O O O Hf Hf Hf O O O O O O O La O La O O O La La O O O Tc O La La Tc O", "tags": "001110000111110001010111100110010101011101101011111100110110000000000011112222222112121111212222121111112121222222222121111222211122121211112111111111111111111111111111", "positions_angstrom": [[10.264, 2.8, 5.726], [2.263, 7.018, 7.27], [6.325, 4.769, 12.649], [8.056, 2.001, 10.973], [3.505, 7.645, 11.311], [3.798, 2.827, 8.515], [10.419, 5.594, 7.766], [8.931, 3.667, 6.235], [3.517, 6.931, 6.267], [5.093, 5.642, 13.335], [4.343, 1.007, 10.336], [3.933, 2.564, 10.105], [6.388, 5.763, 10.183], [5.56, 9.204, 11.021], [2.628, 7.058, 8.851], [5.298, 7.05, 8.091], [6.586, 6.3, 8.683], [8.877, 1.771, 12.416], [7.691, 7.498, 8.748], [9.167, 6.595, 10.859], [1.378, 5.684, 7.087], [10.007, 0.457, 12.666], [4.658, 8.42, 12.183], [9.249, 1.96, 9.924], [0.321, 0.307, 11.271], [4.754, 1.205, 6.574], [3.985, 2.627, 6.911], [6.954, 0.882, 10.711], [9.27, 9.679, 13.157], [5.816, 10.239, 8.544], [1.142, 0.468, 6.356], [9.051, 1.767, 16.718], [9.658, 3.0, 8.796], [5.541, 7.111, 12.689], [2.437, 2.69, 6.362], [3.735, 4.984, 12.668], [10.167, 6.987, 8.542], [6.318, 4.428, 11.081], [5.121, 3.516, 10.591], [4.391, 9.344, 13.429], [7.506, 3.908, 5.448], [1.172, 8.415, 10.769], [5.65, 0.055, 10.149], [3.308, 9.922, 7.666], [9.99, 4.216, 11.737], [5.055, 7.336, 6.504], [0.353, 9.641, 10.166], [9.071, 7.56, 9.552], [0.326, 6.904, 15.959], [7.612, 3.52, 10.851], [9.325, 9.105, 9.933], [2.926, 3.575, 12.608], [1.452, 8.335, 6.762], [1.031, 9.946, 8.763], [2.229, 7.242, 10.441], [2.702, 3.034, 11.06], [5.306, 8.948, 6.28], [1.367, 5.949, 10.971], [5.142, 5.631, 14.889], [5.923, 6.235, 5.638], [10.247, 4.506, 8.948], [1.723, 9.815, 7.341], [6.281, 4.722, 6.21], [6.855, 5.044, 7.699], [4.933, 3.802, 6.282], [8.547, 2.899, 7.617], [9.44, 5.187, 6.544], [0.447, 2.175, 8.211], [0.943, 2.064, 6.641], [4.836, 10.209, 7.239], [3.698, 2.152, 15.056], [10.412, 5.835, 11.712], [5.683, 7.158, 17.575], [3.735, 7.576, 18.133], [-0.183, 6.823, 25.342], [-0.188, 9.265, 25.404], [8.567, 2.877, 24.981], [1.563, 6.872, 23.384], [3.313, 6.822, 25.341], [1.564, 1.625, 23.4], [1.563, 8.118, 24.973], [9.123, 10.484, 17.726], [8.623, 5.742, 19.585], [8.563, 9.597, 23.591], [9.16, 8.394, 17.694], [5.066, 2.877, 24.982], [3.46, 10.762, 21.76], [4.971, 1.609, 21.323], [3.57, 3.051, 18.255], [1.654, 6.909, 21.248], [5.061, 6.876, 23.383], [7.223, 8.23, 15.132], [-0.184, 5.46, 23.866], [1.564, 4.343, 23.584], [6.815, 9.265, 25.406], [-0.186, 4.022, 25.4], [6.749, 10.789, 21.792], [8.564, 8.121, 24.974], [6.675, 2.828, 21.268], [7.025, 9.838, 17.305], [0.494, 8.449, 20.935], [7.962, 5.578, 16.269], [5.295, 1.006, 19.48], [7.133, 4.387, 20.122], [3.314, 10.712, 23.882], [6.339, 8.183, 20.362], [8.567, 6.873, 23.387], [7.549, 7.438, 16.88], [6.815, 10.713, 23.884], [5.066, 4.348, 23.587], [6.816, 1.58, 25.359], [1.565, 2.875, 24.982], [-0.186, 10.712, 23.883], [8.568, 4.343, 23.582], [6.818, 5.459, 23.863], [-0.182, 1.578, 25.358], [3.312, 9.263, 25.402], [8.34, 1.43, 21.237], [3.316, 1.577, 25.357], [-0.25, 4.146, 17.793], [3.344, 5.717, 21.756], [8.179, 10.721, 19.51], [-0.066, 5.734, 21.665], [5.065, 9.601, 23.594], [6.818, 4.022, 25.397], [5.065, 1.629, 23.4], [5.064, 8.119, 24.973], [2.817, 8.164, 16.1], [6.181, 9.858, 19.129], [1.536, 5.698, 19.685], [3.314, 5.459, 23.865], [1.563, 9.598, 23.591], [6.88, 5.776, 21.719], [8.565, 1.624, 23.401], [3.401, 5.638, 17.91], [6.812, 6.825, 25.337], [-0.453, 0.483, 21.759], [3.125, 4.315, 19.712], [0.339, 9.694, 16.073], [3.505, 7.672, 20.149], [3.314, 4.02, 25.398], [-0.13, 4.525, 19.83], [8.597, 3.741, 16.907], [5.114, 6.724, 21.185], [1.349, 3.106, 19.707], [9.454, 3.73, 14.653], [8.992, 3.187, 20.425], [1.44, 3.876, 13.276], [5.218, 5.185, 19.834], [2.946, 0.855, 15.669], [0.451, 1.459, 13.58], [8.713, 7.571, 21.07], [5.257, 1.966, 15.469], [5.035, 4.409, 16.85], [4.464, 9.464, 18.012], [10.18, 6.432, 13.157], [1.501, 8.16, 18.287], [5.027, 10.026, 15.682], [1.495, 2.306, 17.36], [3.62, 2.37, 13.407], [3.008, 3.468, 15.705], [7.098, 3.686, 18.176], [1.11, 8.245, 16.589], [0.413, 0.505, 18.498], [1.429, 10.705, 20.621], [8.212, 7.619, 13.312], [10.234, 3.184, 13.282], [3.722, 3.077, 21.117]]}, "run_times": ["melt and quench of 2 cells with the learned potential PET-MAD, 64 runs (168 atoms): 2,134 to 11,784 s each on 4 vCPUs (AMD EPYC, Intel Xeon).", "r²SCAN relaxation, 128 runs (168 atoms): 155 to 1,141 s each on 16 vCPUs (AMD EPYC, Intel Xeon).", "HSE06 single point, 4 runs (168 atoms): 984 to 2,833 s each on 16 vCPUs (AMD EPYC, Intel Xeon)."]}